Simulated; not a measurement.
{"formula": "Sc4Pd2CuGa", "space_group": "R-3m", "property": "electric field gradients and quadrupole couplings", "method": {"name": "r²SCAN", "program": "our DFT code", "known_error": "In our tests on 74 crystals, 83 quadrupole couplings of various elements lay typically 10% from the measured ones, and within 25% four times in five, though small ones can be far off."}, "notes": ["The gradients are for atoms at rest. Vzz is the tensor's principal value of largest size. A coupling is the size of eQVzz/h, for the isotope's tabulated quadrupole moment Q (Stone, IAEA, INDC(NDS)-0833, 2021). A site's number counts its element's sites in the structure's order.", "The gradient at Pd is what is left of large parts that cancel. In our repeats of gradients over 0.3 × 10²¹ V/m² that passed our other checks, our DFT code's and VASP's sizes differed by over a quarter at 3 of 36 sites of Pd and 12 of 55 of Pt."], "caution": "Some of these results are doubtful; see the notes after them.", "structure": {"cell": {"a": 4.659, "c": 22.881}, "sites": [["Sc", "6c", 0, 0, 0.122], ["Sc", "6c", 0, 0, 0.3726], ["Pd", "6c", 0, 0, 0.2473], ["Cu", "3a", 0, 0, 0], ["Ga", "3b", 0, 0, 0.5]], "relaxed_in": "r²SCAN", "starting_structure": "a calculated one from the Alexandria database"}, "values": {"sites": {"Sc1": {"Vzz_1e21_V_per_m2": 0.24, "asymmetry": 0.0, "isotope": "45Sc", "quadrupole_coupling_size_MHz": 1.25, "highest_NQR_line_MHz": 0.268}, "Sc2": {"Vzz_1e21_V_per_m2": -0.47, "asymmetry": 0.0, "isotope": "45Sc", "quadrupole_coupling_size_MHz": 2.5, "highest_NQR_line_MHz": 0.535}, "Pd": {"Vzz_1e21_V_per_m2": -0.62, "asymmetry": 0.0, "isotope": "105Pd", "quadrupole_coupling_size_MHz": 9.95, "highest_NQR_line_MHz": 2.98}, "Cu": {"Vzz_1e21_V_per_m2": 0.02}, "Ga": {"Vzz_1e21_V_per_m2": -0.68, "asymmetry": 0.0, "isotope": "69Ga", "quadrupole_coupling_size_MHz": 2.8, "highest_NQR_line_MHz": 1.4}}}, "ground_state": {"method": "r²SCAN", "program": "our DFT code", "energy_above_hull_meV_per_atom": 15, "magnetic_order": "none"}, "notes_on_the_results": {"notes": ["At Cu, a coarser mesh of k-points changes the gradient by 61%.", "By Löwdin's projections, Cu's d orbitals hold 9.70 electrons, and dxy + dx²−y² − (dxz + dyz)/2 − dz² is 0.00, with z along the axis of Vzz. These counts move charge from anions to cations, so they compare only between sites with like neighbours, and to about 0.03 electron. A positive imbalance makes Vzz more positive, but uneven p orbitals, which aren't counted, often outweigh it.", "At Sc1, Sc2, Pd and Ga, a coarser mesh of k-points may change the gradient by up to a quarter, or by 0.04 × 10²¹ V/m² where it is small.", "At Cu the asymmetry comes out as 0.00, with Vzz along c (towards a neighbouring Sc), and 63Cu's coupling and highest NQR line as 0.112 and 0.056 MHz. Only Vzz is given as a value, and it shows only that the gradient is near zero, since in a metal so small a one may be mostly the k-mesh's noise."]}, "run_times": {"this_property": ["Our DFT code, r²SCAN single point with electric field gradients (8 atoms, 2,916 k-points): 13 s on 16 vCPUs (AMD EPYC).", "Our DFT code, r²SCAN single point with electric field gradients (8 atoms, 1,372 k-points): 33 s on 4 vCPUs (AMD EPYC).", "Our DFT code, r²SCAN single point (8 atoms, 784 k-points): 30 s on 4 vCPUs (AMD EPYC).", "Together these used 7.7 vCPU-minutes."]}}